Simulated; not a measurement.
{"formula": "Dy3Ni6Ga2", "space_group": "Im-3m", "property": "Raman spectrum", "method": {"name": "harmonic modes at Γ, from force constants by perturbation theory in r²SCAN", "program": "Our DFT code, with our own scripts for the modes and their symmetries", "known_error": "In our tests on 8 metals, half of 23 measured Raman lines were met within 2.1%, but three were 13 to 15% off."}, "notes": ["The lines' areas aren't calculated.", "The k-points can move a metal's low modes far: in our tests a denser mesh raised one by half in one metal, and made a large imaginary one real in another.", "Our tests of these vibrations against measurement had no crystal with a partly filled 4f shell in the core.", "The remaining notes are on the crystal's structure and ground state.", "Dy is calculated as trivalent, with its 4f electrons held in the core, so their moment and levels are left out. Its PAW file is pslibrary's, regenerated with an added f projector that was set by agreement with VASP."], "caution": "Some of these results are doubtful; see the notes after them.", "values": {"lines_allowed_by_symmetry": 8, "strongest_line_cm-1": null, "strongest_line_percent_of_area": null, "strongest_line_efficiency_1e-9_per_cm_per_sr": null, "total_efficiency_1e-9_per_cm_per_sr": null, "lines": [{"frequency_cm-1": 84, "symmetry": "Eg", "kinetic_energy_and_motion": "Dy 72%, Ni 28%"}, {"frequency_cm-1": 99, "symmetry": "T2g", "kinetic_energy_and_motion": "Dy 91%"}, {"frequency_cm-1": 106, "symmetry": "A1g", "kinetic_energy_and_motion": "Dy 67%, Ni 33%"}, {"frequency_cm-1": 153, "symmetry": "T2g", "kinetic_energy_and_motion": "Ni 97%"}, {"frequency_cm-1": 164, "symmetry": "A1g", "kinetic_energy_and_motion": "Ni 67%, Dy 33%"}, {"frequency_cm-1": 167, "symmetry": "Eg", "kinetic_energy_and_motion": "Ni 72%, Dy 28%"}, {"frequency_cm-1": 193, "symmetry": "Eg", "kinetic_energy_and_motion": "Ni 100%"}, {"frequency_cm-1": 216, "symmetry": "T2g", "kinetic_energy_and_motion": "Ni 95%"}], "optical_modes_by_where_symmetry_allows_them": {"Raman": "2A1g + 3Eg + 3T2g", "infrared": "6T1u", "neither Raman nor infrared": "A2g + 2A2u + 2Eu + 3T1g + 4T2u"}}, "structure": {"cell": {"a": 8.816}, "sites": [["Dy", "12e", 0.2928, 0, 0], ["Ni", "24h", 0, 0.3359, 0.3359], ["Ga", "8c", 0.25, 0.25, 0.25]], "relaxed_in": "r²SCAN", "starting_structure": "a calculated one from the Materials Project"}, "ground_state": {"method": "r²SCAN", "program": "our DFT code", "energy_above_hull_meV_per_atom": 0, "magnetic_order_without_4f_moments": "none"}, "notes_on_the_results": {"notes": ["In r²SCAN the crystal has no gap, so any laser would be in resonance.", "A separate calculation of its harmonic spectrum, by frozen waves, found no imaginary mode at its own wavevectors."]}, "run_times": {"this_property": ["Our DFT code, r²SCAN DFPT Γ-point phonons with their ground state (22 atoms, 7×7×7 k-mesh): 2.1 h on 16 vCPUs (Intel Xeon)."]}}